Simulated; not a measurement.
{"fragment": "SiOH", "formula": "SiHO", "face": "Mo₃Si(110)", "about": "Part of a network of reactions for the thermal atomic layer deposition of Mo3Si on itself. The slab was cut from the crystal at rev-vdW-DF2's lattice (a = 4.891 Å), and is 6.7 Å thick, with its lowest 44% of atoms held and Si outermost. In rev-vdW-DF2 it had the lowest surface energy of 15 endings of 5 low-index faces that aren't polar, each in its smallest cell, at chemical potentials midway between those of the film's equilibria with its two neighbouring solids. In rev-vdW-DF2's tests of this slab with Cl, CO and an adatom, a finer k-mesh than the energies' moved an energy of adsorption by up to 0.008 eV (0.5%), a wider cell (where the site was the same) by 0.005 eV (0.3%), and more held layers by 0.05 eV (3.1%), where the percentages are of those energies' mean size.", "method": "Plane-wave PAW DFT. rev-vdW-DF2 made the structures and vibrations, from starts that learned potentials proposed, and r²SCAN+rVV10, optB88-vdW and RPBE are single points on those structures. optB88-vdW is close kin to rev-vdW-DF2, so their agreement shows little, and RPBE has no dispersion, so it binds large fragments too weakly. A star marks what is adsorbed. Each fragment is alone in its cell on a clean face, where a film that grows is crowded and rough. Energies are electronic, with no zero-point energy unless they say so. The slab is Mo48Si24, with its lowest 32 atoms held, in a cell of 1.35 nm² by 22.5 Å, with a dipole correction. Its k-mesh is 2×2 shifted for structures and 3×3 shifted for energies, which are extrapolated from a Gaussian smearing of 0.2 eV. Each energy had a search for lower electronic states. rev-vdW-DF2's also tested for a magnet, and the other methods have spin only where it found one. Free molecules and solids were relaxed in rev-vdW-DF2 too, in cells and meshes of their own, and each method has one cutoff for them and the slab. Atoms count as bonded within 1.22 times the sum of their covalent radii plus 0.1 Å, and hollows of different stacking aren't told apart. Wavenumbers are with the slab held still, so by the reduced mass the stretch of a bond to one of its atoms is too low, by up to about half where that atom is much the lighter.", "search": "The learned potential PET-MAD relaxed 40 starts, which were made by docking it at random sites. It then tried 16 changes to the lowest. Another learned potential relaxed 96 more starts. DFT relaxed 3 of the proposed structures.", "known_errors": ["Against 9 binding energies of H, O and small molecules on Ru, Rh and Ir, derived from measurements, the mean absolute error was 0.33 eV (29% of the mean size) in rev-vdW-DF2, 0.49 (43%) in r²SCAN+rVV10, 0.33 (29%) in optB88-vdW and 0.29 (25%) in RPBE. In rev-vdW-DF2, all of them were too strong. RPBE's error is mostly that of NH₃ and two alkanes, which it binds too weakly or not at all. In rev-vdW-DF2, 7 differences between them of over 0.2 eV (0.61 on average) were 25% off, and 100% had the right sign. So rev-vdW-DF2 missed our pass mark (0.2 eV and 25%, with differences under 50% off and 85% right in sign). Trends between faces are barely tested. No measured case had a halogen, a precursor or a large ligand, or was on Mo or a compound.", "A random 75 early fragments were searched again, about three times as hard and from another seed. In rev-vdW-DF2 that found a state over 0.1 eV lower (3% of a mean formation energy) in 6 of them, by at most 0.8 eV. The larger ones among them had had about 50 to 65 starts on PET-MAD, where later ones have 112."], "first_starts_that_became_something_else_on_PET-MAD": {"OH* + Si*": 5}, "formation_energy_eV": {"reaction": "H2O(g) + SiH4(g) → SiOH* + 2.5 H2(g)", "rev-vdW-DF2": -1.37, "r²SCAN+rVV10": -1.41, "optB88-vdW": -1.3, "RPBE": -0.92, "range": "0.49 eV, 39% of their mean size (0.11 eV without RPBE)", "signs": "agree"}, "in_rev-vdW-DF2": {"bonded": "Si to 2 Mo and 2 Si", "bonds_to_the_slab_Å": {"Si3–Mo(s)": [2.48, 2.5], "Si3–Si(s)": [2.5, 2.5]}, "own_bonds_Å": {"O1–H2": 0.97, "O1–Si3": 1.65}, "bader_charge_e": -0.1, "bader_charges_e": {"O1": -1.37, "H2": 0.58, "Si3": 0.7}, "work_function_eV": {"clean": 4.7, "with_it": 4.6}, "d_band_centre_of_the_bonded_atoms_when_clean_eV": -0.28, "largest_move_of_a_slab_atom_Å": 0.11, "wavenumbers_cm-1": "100 109 203 221 265 273 779 884 3697", "poses_and_their_eV_above_it_on_the_structures_mesh": [["Si to 2 Mo and 2 Si", 0.0], ["Si to 3 Mo and 3 Si", 0.16], ["Si to 3 Mo and 3 Si", 0.18]], "structure_Å": "O1 0.00 0.00 3.01; H2 0.83 0.23 3.45; Si3 0.03 0.02 1.36; Mo(s) -1.56 -0.13 -0.54; Mo(s) 1.65 0.16 -0.55; Si(s) 0.09 -2.09 0.01; Si(s) 0.00 2.12 0.01"}, "run_times": ["a search for a fragment's poses with the learned potential PET-MAD (75 atoms): 209 s on 16 vCPUs (AMD EPYC).", "relaxations with a learned potential, and not DFT (75 atoms): 13 s on one shared H100.", "rev-vdW-DF2 relaxation of a slab, 4 runs (72 to 75 atoms): 31 to 147 s each on 16 vCPUs (AMD EPYC).", "rev-vdW-DF2 single point on a slab, with a search for lower electronic states, 3 runs (72 to 75 atoms): 19 to 331 s each on 16 vCPUs (AMD EPYC).", "r²SCAN+rVV10 single point on a slab, with a search for lower electronic states, 2 runs (72 to 75 atoms): 95 to 220 s each on 16 vCPUs (AMD EPYC).", "optB88-vdW single point on a slab, with a search for lower electronic states, 2 runs (72 to 75 atoms): 30 to 67 s each on 16 vCPUs (AMD EPYC).", "RPBE single point on a slab, with a search for lower electronic states, 2 runs (72 to 75 atoms): 39 to 52 s each on 16 vCPUs (AMD EPYC).", "rev-vdW-DF2 force constants of an adsorbate by finite differences in the DFT code (75 atoms): 385 s on 16 vCPUs (Intel Xeon)."]}